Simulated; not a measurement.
{"formula": "ZnMnCr2F8", "space_group": "C2/m", "property": "magnetic ground state among collinear orders", "method": {"name": "r²SCAN+U (U = 1.7 eV on Mn and 1 eV on Cr)", "program": "dft", "known_error": "On oxides and halides with a U in our tests, it told rightly whether a magnet has a net moment or is an antiferromagnet in 158 of 184, missed measured ordered moments by 0.3 μB on average, and gave an order to 10 of 11 that really have none. Its competing phases and elements may have used one too. Put on one zero, their energies agreed within 0.13 meV per atom in nine of ten, but about one magnetic run in fifty ended in another state."}, "notes": ["The moments are spins alone, and a site's is that within a sphere whose radius is about 0.4 of its atom's shortest bond.", "In our tests on five chlorides and bromides, the gap in r²SCAN with a U was up to 1.5 eV too narrow. We have tested no fluoride, whose gap may be several eV too narrow."], "caution": "Some of these results are doubtful; see the notes after them.", "structure": {"cell": {"a": 6.852, "b": 6.616, "c": 6.707, "beta": 94.84}, "sites": [["Zn", "2a", 0, 0, 0], ["Mn", "2c", 0, 0, 0.5], ["Cr", "4i", 0.4958, 0, 0.2455], ["F", "4i", 0.2893, 0, 0.0203], ["F", "4i", 0.3018, 0, 0.5256], ["F", "8j", 0.0004, 0.1976, 0.2418]], "relaxed_in": "r²SCAN+U (U = 1.7 eV on Mn and 1 eV on Cr)", "starting_structure": "a calculated one from the Alexandria database"}, "values": {"magnetic_order": "ferrimagnetic", "kind_of_order_is_decided_in_this_method": false, "net_moment_μB_per_formula_unit": 3.0, "magnetisation_T": 0.23, "site_moments_μB": {"Mn": -4.21, "Cr": 3.11}, "list_of_orders": [{"order": "the ground state's order (spins opposed in none of the Cr–Cr pairs at 3.29 Å and all of the Cr–Mn pairs at 3.73 Å)", "energy_meV_per_magnetic_atom": -5.1}, {"order": "spins opposed in all of the Cr–Cr pairs at 3.29 Å and all of the Cr–Mn pairs at 3.73 Å", "energy_meV_per_magnetic_atom": -4.9}, {"order": "spins opposed in all of the Cr–Cr pairs at 3.29 Å and 2/3 of the Cr–Mn pairs at 3.73 Å", "energy_meV_per_magnetic_atom": -2.8}, {"order": "parallel spins", "energy_meV_per_magnetic_atom": 0}]}, "ground_state": {"method": "r²SCAN+U", "program": "dft", "energy_above_hull_meV_per_atom": 45}, "notes_on_the_results": {"notes": ["By their coarse meshes of k-points, the list's energies can be several meV off.", "The magnetic order is undecided, since the lowest states are too close to rank with confidence. One of them has opposed spins and no net moment, and the values are for another. Spins are parallel out to 3.41 Å, and opposed in all of the Cr–Mn pairs at 3.72 Å and in all at 3.93 Å.", "No state is clearly lower than this one, of those found from 13 collinear starts. The list's distances and energies, per Mn or Cr atom, are from rougher runs with fewer k-points, on the structure relaxed from parallel spins. With the two compared states relaxed and with the full k-points, this state lies 5.3 meV per Mn or Cr atom below parallel spins. The gap depends on the order: in r²SCAN+U and on the same k-points, another state, with opposed spins and no net moment, has a gap that is 0.06 eV wider. The list leaves out further states, from −2.5 up.", "The electrons with a U may settle in several states, and this is the lowest that a search found in this cell."]}}